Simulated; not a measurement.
{"formula": "Mg2GeO4", "space_group": "Fd-3m", "property": "surface energy and band edges", "of": {"face": "(3 1 1)", "terminations": ["4 O, with Ge at 0.31 Å beneath it as cut", "Mg, with 4 O at 0.62 Å beneath it as cut"]}, "method": {"name": "r²SCAN on a slab", "program": "dft"}, "notes": ["The cut breaks 16.0 Mg–O (2.06 Å) and 3.5 Ge–O (1.78 Å) bonds per nm², for the two new faces together.", "The slab's two sides differ, so its energy and stress are their means, and any pair of numbers is in the order of the terminations.", "The slab is bare and stoichiometric. A learned potential (PET-OMat) chose its cut.", "The remaining notes are on the crystal's structure and ground state.", "The measured crystal that matches it was made under high pressure, and may be only metastable at normal pressure.", "The gap in r²SCAN is typically 20 to 30% too narrow, by our tests."], "caution": "Some of these results are doubtful; see the notes after them.", "structure": {"origin_choice": 2, "cell": {"a": 8.248}, "sites": [["Mg", "16c", 0, 0, 0], ["Ge", "8b", 0.375, 0.375, 0.375], ["O", "32e", 0.2502, 0.2502, 0.2502]], "relaxed_in": "r²SCAN", "starting_structure": "a measured one from the Crystallography Open Database", "slab": {"atoms": 112, "thickness_A": 19.9, "surface_cell": {"a": 5.83, "b": 10.1, "gamma": 106.8}}}, "values": {"mean_surface_energy_J_per_m2": null, "ionisation_energy_eV": null, "electron_affinity_eV": null}, "ground_state": {"method": "r²SCAN", "program": "dft", "energy_above_hull_meV_per_atom": 0, "magnetic_order": "none"}, "notes_on_the_results": {"notes": ["As cut, the slab has an electric field inside, from a polar cut or from charge that passes between its sides, and it wasn't relaxed. Another termination of this face needn't have one. Such a field tilts a slab's levels, and makes its energy depend on its thickness. So its figures are unreliable, and none is given as a value.", "The remaining notes are on the crystal's structure and ground state.", "Learned potentials relaxed some other structures of this formula and put them higher, and DFT didn't calculate them, so one may still be lower."], "on_the_method": {"known_error": "None applies, since it gives no value."}}, "run_times": {"this_property": ["The learned potential PET-OMat, first guess at the structure, which DFT may not use (14 atoms): 8 s on 4 vCPUs (AMD EPYC).", "The learned potential PET-OMat, screening and relaxations of candidate slabs, 4 runs (at most 128 atoms): from 77 s (1 face) to 5.3 min (8 faces) on 16 vCPUs (AMD EPYC), summing to 11 min.", "r²SCAN relaxation in a fixed cell, 6 runs (cell with vacuum): from 47 s (42 atoms, 9 k-points, 5 steps) to 9.4 min (140 atoms, 6 k-points, 7 steps) on 16 vCPUs, summing to 21 min.", "r²SCAN single point, 9 runs (cell with vacuum): from 21 s (56 atoms, 12 k-points) to 14 min (112 atoms, 60 k-points) on 16 vCPUs, summing to 29 min.", "r²SCAN single point, 7 runs: from 7 s (14 atoms, 96 k-points) to 1.9 min (14 atoms, 1,620 k-points) on 4 vCPUs (AMD EPYC), summing to 4.0 min.", "r²SCAN single point with band energies, 3 runs (cell with vacuum): from 3.0 min (84 atoms, 12 k-points, bands at 22 k-points) to 8.5 min (140 atoms, 8 k-points, bands at 18 k-points) on 16 vCPUs, summing to 17 min.", "r²SCAN single point with band energies (14 atoms, 4×4×4 k-mesh, bands at 1 k-point): 4 s on 4 vCPUs (AMD EPYC).", "HSE06 single point, 4 runs: from 6 s (14 atoms, 4×4×4 k-mesh) to 62 min (84 atoms, 6 k-points, cell with vacuum) on 16 vCPUs (AMD EPYC), summing to 72 min.", "Together these used 40 vCPU-hours.", "These runs were for 4 cuts of its faces together."]}}